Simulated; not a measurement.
{"formula": "F", "space_group": "Cmce", "property": "relaxed structure and formation energy", "method": {"name": "r²SCAN+rVV10", "program": "dft", "known_error": "On crystals of molecules or chains in our tests, it missed measured formation enthalpies by 0.07 eV per atom and volumes by 3% on average; but in 131 F-rich crystals, r²SCAN+rVV10, mostly without a U, made every volume smaller than the measured one, by 6% on average. Its competing phases and elements may have used any of our builds. Put on one zero, their energies agreed within 0.13 meV per atom in nine of ten, but about one magnetic run in fifty ended in another state."}, "notes": ["A learned potential took the relaxation's first steps, and DFT finished it. No distortion of lower symmetry was looked for, except any that an order of spins or orbitals brings, so the crystal may be unstable against one.", "The hull is built from a list of measured and predicted phases of these elements, in the same method. Most of those were relaxed by a learned potential and then loosely by DFT, which in a few left the potential's cell as it was.", "In a crystal of molecules, the gap in r²SCAN+rVV10 was typically 35 to 45% narrower than by G₀W₀ in our tests."], "values": {"formation_energy_eV_per_atom": -0.092, "energy_above_hull_meV_per_atom": 0, "cohesive_energy_eV_per_atom": 0.98, "band_gap_eV": 3.81, "gap_is_direct": true, "least_direct_gap_eV": 3.81, "density_g_per_cm3": 2.43, "volume_Å3_per_atom": 13.01, "magnetic_order": "none", "dimensions_of_bonding": 0, "is_polar": false, "nearest_neighbours_Å": {"F–F": 1.4}, "neighbours": {"F": "1 F at 1.40 Å"}}, "measured": ["Measured on F (solid): cohesive energy 0.84 eV per atom.", "Measured on F2 (solid, Pm-3n): cohesive energy 0.87 eV per atom (at melting point, not 0 K).", "Measured on F2 (solid): density 1.9 g/cm³."], "structure": {"cell": {"a": 4.928, "b": 3.247, "c": 6.503}, "sites": [["F", "8f", 0, 0.0958, 0.0965]], "relaxed_in": "r²SCAN+rVV10", "before_relaxation": {"source": "a calculated one from the Materials Project", "space_group": "C2/c", "cell": {"a": 5.113, "b": 3.168, "c": 6.622, "beta": 94.87}, "sites": [["F", "8f", 0.2444, 0.1598, 0.402]]}}, "notes_on_the_results": {"notes": ["The crystal's relaxation began in space group C2/c with 4 atoms in the primitive cell, and ended within 0.03 Å of the higher symmetry of space group Cmce.", "The strongest bonds, judged by their lengths, form separate F₂ groups, and the shortest contact between those is F–F at 2.57 Å.", "The formation energy is relative to F₂ molecules.", "Another structure of this formula, in space group C2/m, lies 3 meV per atom above the crystal, which counts as a tie, and has nearly the same volume.", "No moments survive from a start with parallel spins.", "The band gap is direct, at Γ."]}, "run_times": {"relaxation_and_ground_state": ["r²SCAN+rVV10 single point (4 atoms, 180 k-points, spin-polarised): 4 s on 4 vCPUs (Intel Xeon 6975P-C).", "r²SCAN+rVV10 relaxation (4 atoms, 180 k-points, 13 steps): 5 s on one H100 GPU.", "r²SCAN+rVV10 relaxation, 2 runs (4 atoms, 2 steps): 6 s (192 k-points) and 9 s (768 k-points) on 4 vCPUs (Intel Xeon).", "r²SCAN+rVV10 single point with band energies, 2 runs (4 atoms, 192 k-points): 3 s (bands at 5 k-points) and 5 s (bands at 287 k-points) on 4 vCPUs.", "Together these used 1.8 vCPU-minutes and 5 s of an H100."]}}